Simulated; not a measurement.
{"formula": "C20H14F4O4", "space_group": "P-1", "property": "effective masses", "method": {"name": "r²SCAN+rVV10 without spin–orbit coupling or phonons, as the bare bands' conductivity masses, averaged over each edge's carriers at 300 K", "program": "The DFT code and BoltzTraP2 26.3.1"}, "notes": ["A carrier's mass is the harmonic mean over directions.", "The distance to the next band is the least at one k-point, among the states within 0.1 eV of the edge.", "A density-of-states mass gives the effective density of states at 300 K, and can lie under the conductivity mass where a band isn't parabolic.", "Values are capped at 50 mₑ. A heavier mass is only rough, and the interpolation's noise can make it far too light.", "Coordinates of k are in the reciprocal axes of the conventional cell.", "The remaining notes are on the crystal's structure and ground state.", "In a crystal of molecules, the gap in r²SCAN+rVV10 was typically 35 to 45% narrower than by G₀W₀ in our tests."], "structure": {"cell": {"a": 3.893, "b": 10.479, "c": 10.239, "alpha": 79.1, "beta": 84.4, "gamma": 93.12}, "sites": [["C", "2i", 0.0023, 0.3324, 0.0957], ["C", "2i", 0.0161, 0.8824, 0.2803], ["C", "2i", 0.0475, 0.7552, 0.261], ["C", "2i", 0.0768, 0.4395, 0.9989], ["C", "2i", 0.1028, 0.3457, 0.6402], ["C", "2i", 0.1624, 0.0944, 0.6028], ["C", "2i", 0.1627, 0.2111, 0.0831], ["C", "2i", 0.1902, 0.9903, 0.1736], ["C", "2i", 0.3043, 0.2005, 0.5074], ["C", "2i", 0.2812, 0.3282, 0.5221], ["H", "2i", 0.1885, 0.7356, 0.1714], ["H", "2i", 0.1939, -0.0035, 0.587], ["H", "2i", 0.1809, 0.6689, 0.817], ["H", "2i", 0.1736, 0.9675, 0.0747], ["H", "2i", 0.2607, 0.4336, 0.9136], ["H", "2i", 0.3974, 0.4086, 0.4458], ["H", "2i", 0.465, 1.0044, 0.1851], ["O", "2i", 0.0348, 0.1108, 0.1814], ["O", "2i", 0.3839, 0.1995, 0.9945], ["F", "2i", 0.0768, 0.4691, 0.6603], ["F", "2i", 0.476, 0.1794, 0.3931]], "relaxed_in": "r²SCAN+rVV10", "starting_structure": "a measured one from the Crystallography Open Database"}, "values": {"electron_mass_mₑ": 31, "electron_masses_by_direction_mₑ": {"at 2° from [1−10]": 13, "at 23° from the normal to the bc plane": "over 50", "normal to the ab plane": "over 50"}, "electron_density_of_states_mass_mₑ": 14, "effective_density_of_conduction_states_at_300_K_per_cm3": 1.3e+21, "conduction_bottom_at": "zone-boundary point k = (0, 0.5, 0.5)", "distance_to_the_next_conduction_band_eV": 1.9, "hole_mass_mₑ": 5.0, "hole_masses_by_direction_mₑ": {"at 14° from a": 2.6, "at 17° from b": 5.0, "normal to the ab plane": "over 50"}, "hole_density_of_states_mass_mₑ": 4.8, "effective_density_of_valence_states_at_300_K_per_cm3": 2.7e+20, "valence_top_at": "zone-boundary point k = (0, 0.5, 0.5)", "distance_to_the_next_valence_band_eV": 0.02}, "ground_state": {"method": "r²SCAN+rVV10", "program": "dft", "energy_above_hull_meV_per_atom": 294, "magnetic_order": "none"}, "notes_on_the_results": {"notes": ["Electrons, whose edge lies at the zone-boundary point k = (0, 0.5, 0.5): 12.7 mₑ at 2° from [1−10], 57 at 23° from the normal to the bc plane and 920 normal to the ab plane, with a harmonic mean of 30.8. Their density-of-states mass, with all bands and valleys, is 13.7 mₑ. At the edge's own wavevector, the next band lies 1.96 eV higher. Among the states within 0.1 eV of the edge, that vertical distance falls to about 1.90 eV.", "Holes, whose edge lies at the zone-boundary point k = (0, 0.5, 0.5): 2.58 mₑ at 14° from a, 4.96 at 17° from b and 77 normal to the ab plane, with a harmonic mean of 4.98. Their density-of-states mass, with all bands and valleys, is 4.85 mₑ. At the edge's own wavevector, the next band lies 0.20 eV lower. Among the states within 0.1 eV of the edge, that vertical distance falls to about 0.02 eV.", "The remaining notes are on the crystal's structure and ground state.", "Its volume ends 8% smaller than in the measured structure from which it began. The calculation leaves out thermal and zero-point expansion."], "on_the_method": {"known_error": "We have no test on crystals of molecules or on bands as narrow as its electrons' and holes', whose masses depend strongly on the functional, and whose real carriers often hop as small polarons."}}, "run_times": {"this_property": ["r²SCAN+rVV10 single point with band energies, 4 runs (42 atoms, 24 k-points): from 14 s (bands at 74 k-points) to 30 s (bands at 320 k-points) on 16 vCPUs (AMD EPYC), summing to 94 s.", "BoltzTraP2, band interpolation and Boltzmann transport (42 atoms, 5 bands, 297 irreducible k-points): 3 s on 4 vCPUs (Intel Xeon).", "Together these used 25 vCPU-minutes."]}}